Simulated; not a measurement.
{"formula": "Ni2GeF8", "space_group": "C2/m", "property": "electric field gradients and quadrupole couplings", "method": {"name": "r²SCAN+U (U = 2.4 eV on Ni)", "program": "our DFT code", "known_error": "In our tests on 74 crystals, none a known magnet or with a U, 83 quadrupole couplings lay typically 10% from the measured ones, but small ones can be far off, and in four salts with nearly degenerate d orbitals Fe's Mössbauer splittings were mostly 1.6 to 3 times too large."}, "notes": ["The gradients are for atoms at rest. Vzz is the tensor's principal value of largest size. A coupling is the size of eQVzz/h, for the isotope's tabulated quadrupole moment Q (Stone, IAEA, INDC(NDS)-0833, 2021). A site's number counts its element's sites in the structure's order.", "The gradient at Ni is less sure than the known error says. In our repeats of gradients over 0.3 × 10²¹ V/m² that passed our other checks, our DFT code's and VASP's sizes differed by over a quarter at 17 of 48 sites of Ni and 12 of 44 of Ir, against 4% of all others.", "The gradients are those of the magnetic state, whose order, uneven filling of the orbitals or slight distortion can give a site a gradient or an asymmetry that the structure's symmetry forbids. Where it makes a site's atoms differ, the largest is given. An NQR line leaves out the hyperfine field of that order, which would split it.", "The remaining notes are on the crystal's structure and ground state.", "In our tests on five chlorides and bromides, the gap in r²SCAN with a U was up to 1.5 eV too narrow. We have tested no fluoride, whose gap may be several eV too narrow.", "r²SCAN+U can choose the wrong magnetic order, or give one to a crystal that really has none."], "structure": {"cell": {"a": 8.889, "b": 6.568, "c": 4.193, "beta": 89.7}, "sites": [["Ni", "4i", 0.3803, 0, 0.2429], ["Ge", "2a", 0, 0, 0], ["F", "4i", 0.1585, 0, 0.2634], ["F", "4i", 0.3976, 0, 0.7434], ["F", "8j", 0.0971, 0.1942, 0.7741]], "relaxed_in": "r²SCAN+U (U = 2.4 eV on Ni)", "starting_structure": "a calculated one from the Alexandria database"}, "values": {"sites": {"Ni": {"Vzz_1e21_V_per_m2": -3.62, "asymmetry": 0.78, "isotope": "61Ni", "quadrupole_coupling_size_MHz": 14.2, "highest_NQR_line_MHz": 7.78}, "Ge": {"Vzz_1e21_V_per_m2": 2.62, "asymmetry": 0.42, "Vzz_axis": "at 59° to its shortest bond (to F)", "isotope": "73Ge", "quadrupole_coupling_size_MHz": 12.4, "highest_NQR_line_MHz": 2.04}, "F1": {"Vzz_1e21_V_per_m2": 16.9, "asymmetry": 0.17}, "F2": {"Vzz_1e21_V_per_m2": -10.1, "asymmetry": 0.68}, "F3": {"Vzz_1e21_V_per_m2": 16.9, "asymmetry": 0.15}}}, "ground_state": {"method": "r²SCAN+U", "program": "our DFT code", "energy_above_hull_meV_per_atom": 74, "magnetic_order": "antiferromagnetic"}, "notes_on_the_results": {"notes": ["By Löwdin's projections, Ge's p orbital along the axis of Vzz holds 0.44 electrons, and the two across it 0.46 each on average. These counts move charge from anions to cations, so they compare only between sites with like neighbours, and to about 0.03 electron. In our tests an imbalance of under 0.2 electron followed the gradient poorly."]}, "run_times": {"this_property": ["Our DFT code, r²SCAN+U single point with electric field gradients (22 atoms, 192 k-points, spin-polarised): 45 s on 16 vCPUs (AMD EPYC).", "Our DFT code, r²SCAN+U single point (22 atoms, 192 k-points, spin-polarised): 44 s on 16 vCPUs (AMD EPYC).", "Together these used 24 vCPU-minutes."]}}